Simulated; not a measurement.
{"formula": "SrCaSn2Te4", "space_group": "P2/m", "property": "band gap", "method": {"name": "HSE06, without phonons or spin–orbit coupling, but for the values that name the coupling", "program": "dft", "known_error": "In our tests on 150 semiconductors to which it gave 1 to 4 eV, HSE06 missed the measured gap by 0.3 eV on average, and was up to about 1 eV too narrow in ionic ones."}, "notes": ["The change that spin–orbit coupling makes to the gap is from HSE06 made self-consistent with it.", "In our tests on 16 gaps under 4 eV, HSE06 with the coupling was 0.2 eV narrower than measured on average, and it can be 1 eV narrower in an ionic crystal.", "Coordinates of k are in the reciprocal axes of the conventional cell."], "values": {"band_gap_eV": 1.55, "gap_type": "direct", "valence_top_at": "zone-boundary point k = (0, 0, 0.5)", "conduction_bottom_at": "zone-boundary point k = (0, 0, 0.5)", "least_direct_gap_eV": 1.55, "band_gap_with_spin_orbit_eV": 1.36, "least_direct_gap_with_spin_orbit_eV": 1.36}, "structure": {"cell": {"a": 7.88, "b": 4.547, "c": 7.949, "beta": 109.26}, "sites": [["Sr", "1a", 0, 0, 0], ["Ca", "1e", 0.5, 0.5, 0], ["Sn", "1f", 0, 0.5, 0.5], ["Sn", "1g", 0.5, 0, 0.5], ["Te", "2m", 0.2555, 0, 0.7471], ["Te", "2n", 0.259, 0.5, 0.2567]], "relaxed_in": "r²SCAN+rVV10", "starting_structure": "a calculated one from the Alexandria database"}, "ground_state": {"method": "r²SCAN+rVV10", "program": "dft", "energy_above_hull_meV_per_atom": 61, "band_gap_eV": 1.34, "band_gap_with_spin_orbit_eV": 1.15, "magnetic_order": "none"}, "run_times": {"this_property": ["HSE06 single point with band energies, 2 runs (8 atoms): 13 s (18 k-points, bands at 1 k-point) and 19 s (54 k-points, bands at 5 k-points) on 16 vCPUs (AMD EPYC).", "HSE06+SOC single point with band energies (8 atoms, 18 k-points, bands at 1 k-point): 87 s on 16 vCPUs (AMD EPYC).", "Together these used 32 vCPU-minutes."]}}